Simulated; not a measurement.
{"formula": "Ba2PtCuZn6", "space_group": "R-3m", "property": "plasma frequency and Fermi velocity", "method": {"name": "r²SCAN", "program": "The DFT code and BoltzTraP2 26.3.1", "known_error": "In our tests on 28 metals, its plasma frequencies missed the measured ones by 13% in the median and were mostly too high, most of all in the magnets Fe and FeSn, at 1.7 and 2.6 times the measured."}, "notes": ["BoltzTraP2 interpolated the bands from 781 irreducible k-points. The sums over the Fermi surface are at 300 K, without spin–orbit coupling. The plasma frequency is Drude's, unscreened. All electrons are taken to have one mean free path λ, which isn't calculated. Correlations that make electrons heavier are left out."], "values": {"plasma_frequency_eV": 2.88, "rms_fermi_velocity_1e5_m_per_s": 3.58, "resistivity_times_mean_free_path_1e-16_ohm_m2": 23.4, "lowest_plasma_frequency_eV": 2.77, "highest_plasma_frequency_eV": 2.94, "resistivity_times_mean_free_path_along_best_axis_1e-16_ohm_m2": 22.9, "resistivity_times_mean_free_path_along_worst_axis_1e-16_ohm_m2": 24.2}, "structure": {"cell": {"a": 6.626, "c": 17.209}, "sites": [["Ba", "6c", 0, 0, 0.208], ["Pt", "3a", 0, 0, 0], ["Cu", "3b", 0, 0, 0.5], ["Zn", "18h", 0.1322, 0.8678, 0.6124]], "relaxed_in": "r²SCAN", "starting_structure": "a calculated one from the Alexandria database"}, "ground_state": {"method": "r²SCAN", "program": "dft", "energy_above_hull_meV_per_atom": 34, "magnetic_order": "none"}, "notes_on_the_results": {"notes": ["The plasma frequency is 2.94 eV in the ab plane and 2.77 along c, with a root mean square of 2.88. On their own k-mesh, these sums have 0.54 states per eV and atom at the Fermi level.", "The resistivity times λ is 22.9 × 10⁻¹⁶ Ω m² in the ab plane and 24.2 along c, with a harmonic mean of 23.4."]}, "run_times": {"this_property": ["r²SCAN single point with band energies (10 atoms, 6×6×6 k-mesh, bands at 44 k-points): 20 s on 4 vCPUs (AMD EPYC).", "r²SCAN single point with band energies, 6 runs (10 atoms, 6×6×6 k-mesh): from 14 s (bands at 111 k-points) to 26 s (bands at 320 k-points) on 16 vCPUs, summing to 2.1 min.", "BoltzTraP2, band interpolation and Boltzmann transport, 4 runs (10 atoms, 5 bands): from 3 s (44 irreducible k-points) to 5 s (781 irreducible k-points) on 4 vCPUs (AMD EPYC), summing to 15 s.", "Together these used 37 vCPU-minutes."]}}